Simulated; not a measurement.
{"formula": "InAlVF6", "space_group": "P312", "property": "effective masses", "method": {"name": "r²SCAN+U without spin–orbit coupling or phonons, as the bare bands' conductivity masses, averaged over each edge's carriers at 300 K", "program": "The DFT code and BoltzTraP2 26.3.1"}, "notes": ["A carrier's mass is the harmonic mean over directions.", "The distance to the next band is the least at one k-point, among the states within 0.1 eV of the edge.", "A density-of-states mass is that of one band with both spins which would hold as many carriers.", "Spin–orbit coupling on its heavy atoms can change the masses markedly.", "The moments are held in their order, which a real crystal may have lost at 300 K. Another order, even of nearly the same energy, can halve or double a heavy mass.", "Values are capped at 50 mₑ. A heavier mass is only rough, and the interpolation's noise can make it far too light.", "These masses can depend strongly on the U, and with the same U two codes differed by a quarter in one of our tests. Real carriers in such a crystal may hop as small polarons, which are left out.", "Coordinates of k are in the reciprocal axes of the conventional cell.", "The remaining notes are on the crystal's structure and ground state.", "In our tests on five chlorides and bromides, the gap in r²SCAN with a U was up to 1.5 eV too narrow. We have tested no fluoride, whose gap may be several eV too narrow.", "r²SCAN+U can choose the wrong magnetic order, or give one to a crystal that really has none."], "caution": "Some of these results are doubtful; see the notes after them.", "values": {"electron_mass_mₑ": 0.94, "electron_masses_by_direction_mₑ": {"in the ab plane": 0.77, "along c": 1.6}, "electron_density_of_states_mass_mₑ": 1.5, "effective_density_of_conduction_states_at_300_K_per_cm3": 4.6e+19, "conduction_bottom_at": "M", "distance_to_the_next_conduction_band_of_its_spin_eV": 1.27, "distance_to_the_conduction_bottom_of_the_other_spin_eV": 0.04, "hole_mass_mₑ": 31, "hole_masses_by_direction_mₑ": {"in the ab plane": 26, "along c": "over 50"}, "hole_density_of_states_mass_mₑ": 15, "effective_density_of_valence_states_at_300_K_per_cm3": 1.4e+21, "valence_top_at": "near k = (0.66, −0.33, 0.17)", "distance_to_the_next_valence_band_of_its_spin_eV": 0.0, "distance_to_the_valence_top_of_the_other_spin_eV": 2.02}, "structure": {"cell": {"a": 5.258, "c": 5.931}, "sites": [["In", "1a", 0, 0, 0], ["Al", "1d", "1/3", "2/3", 0.5], ["V", "1f", "2/3", "1/3", 0.5], ["F", "6l", 0.0386, 0.3905, 0.3278]], "relaxed_in": "r²SCAN+U (U = 1 eV on V)", "starting_structure": "a calculated one from the Alexandria database"}, "ground_state": {"method": "r²SCAN+U", "program": "dft", "energy_above_hull_meV_per_atom": 60, "magnetic_order": "ferromagnetic", "kind_of_order_is_decided_in_this_method": false}, "notes_on_the_results": {"notes": ["Holes, whose edge lies at a point near k = (0.66, −0.33, 0.17): 26.3 mₑ in the ab plane and 51 along c, with a harmonic mean of 31.3. Their density-of-states mass, that of one band with both spins which would hold as many carriers as all their valleys do, is 14.8 mₑ. At the edge's own wavevector, the next band of its spin lies 0.13 eV lower. Among the states within 0.1 eV of the edge, that vertical distance falls to zero. The other spin's edge lies about 2.02 eV lower.", "The remaining notes are on the crystal's structure and ground state.", "The magnetic order is undecided, since the lowest states are too close to rank with confidence.", "The gap depends on the order: in r²SCAN+U and on the same k-points, another state, with opposed spins and no net moment, has a gap that is 0.06 eV wider."], "on_the_method": {"known_error": "We have no test on magnets or on bands as narrow as its holes', whose masses depend strongly on the functional and the U, and whose real carriers often hop as small polarons."}}, "run_times": {"this_property": ["r²SCAN+U single point with band energies, 5 runs (9 atoms, 384 k-points, spin-polarised): from 13 s (bands at 55 k-points) to 22 s (bands at 320 k-points) on 16 vCPUs (AMD EPYC), summing to 88 s.", "r²SCAN+U single point with band energies (9 atoms, 384 k-points, bands at 1 k-point, spin-polarised): 26 s on 4 vCPUs (AMD EPYC).", "BoltzTraP2, band interpolation and Boltzmann transport (9 atoms, 5 bands, 398 irreducible k-points): 10 s on 4 vCPUs (AMD EPYC).", "Together these used 26 vCPU-minutes."]}}